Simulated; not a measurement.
{"subject": "Diffusion of one Mn adatom on Au(111) under 1.5% of biaxial tension", "series": ["Adatoms on Au(111) under 1.5% of biaxial tension, in which the adatom changes", "Mn adatoms on Au(111), under strain, in which the biaxial strain changes"], "substrate": "The cell has Au₆₄ and one adatom, in 11.77 × 11.77 Å at 60°, and is 22.6 Å high. It was cut from the fcc crystal (a = 4.101 Å in r²SCAN+rVV10), with close-packed rows along x, and its lowest 32 atoms are held. The clean slab was relaxed in each semilocal method, also from one random shake, which found nothing lower by over 0.02 eV. No other reconstruction was tried, whatever the real face does.", "method": {"r²SCAN+rVV10": "Plane-wave PAW in the DFT code, with a cutoff of 510 eV (the middle of a smooth one), 3 × 3 k-points centred on Γ, Gaussian smearing of 0.15 eV extrapolated to zero, and a dipole correction. Spin is collinear, with a free moment. Each site and saddle is converged to 0.03 eV/Å on DFT's own forces, and each saddle's DFT curvature along its path is negative or nearly zero, unless a doubt says otherwise. Forces had an SCF tolerance of 1e-6 eV an atom, which is looser than the default. Each energy had the default, and the program's search for lower electronic states.", "PBEsol": "Converged in the same way at its own lattice constant (-0.4%), with a cutoff of 420 eV. Its points began at r²SCAN+rVV10's, and it had no search of its own for other sites or paths.", "RPBE": "Converged in the same way at its own lattice constant (+2.4%), with a cutoff of 420 eV. Its points began at r²SCAN+rVV10's, and it had no search of its own for other sites or paths.", "search": "The learned potential PET-OMat-S v1.0.0, corrected to this case's 20 r²SCAN+rVV10 points, proposed the structures. From 6 unlike places it found 2 sites and traced 1 path between sites, and 4 exchanges with one surface atom, of which DFT followed the lowest if it came within about 0.6 eV of the hops. Every energy here is DFT's, but which sites a saddle joins, and the stability of each point in other directions, rest on that corrected potential.", "left_out": "The energies have no zero-point or thermal part, and no spin–orbit coupling. The cell is neutral, and the surface has no defects but those named."}, "known_errors": ["No measurement on a strained, capped, alloyed or partly covered metal was compared. Against 87 measured barriers on flat faces, mostly of metals, r²SCAN+rVV10's median error is 26% (0.08 eV), more often too high than too low, which misses our mark of 20%. Between cases that share an adatom or a substrate and differ by over 0.1 eV, it has the right order in 169 of 186 pairs, with a mean error of 47% of the mean difference. The measurements have errors too, and those of different laboratories sometimes differ severalfold. On the 67 that all three have, the median errors are 25% in r²SCAN+rVV10, 26% in PBEsol and 19% in RPBE.", "Against 26 measured adsorption energies of metal atoms, nearly all on metals, r²SCAN+rVV10's median error is 26% (0.53 eV; always guessing the measured median gives 15%), and it binds too strongly in 21. That misses our mark of 10%.", "A harder search from other starts, begun on another potential, was made for 24 random cases of this sort. It changed none of 31 barriers by over 0.03 eV, and 2 more had a value in only one of the searches. Rearranged structures are only met by chance, and it met one over 0.1 eV below the usual search's lowest in 1 of those cases. In one its lowest site was 1.6 eV (20%) higher.", "In 15 random cases on flat metals, two more layers with a finer k-mesh and more vacuum changed barriers by a mean of 0.01 eV (2% of their mean size) and at most 0.03 eV, and adsorption energies by a mean of 0.04 eV (1% or less of their mean size) and at most 0.14 eV. In 1 case the larger cell gave no barrier. In one more the two cells' lowest sites were unlike structures, 2.8 eV apart.", "In 11 random cases on flat metals, a wider cell changed barriers by a mean of 0.01 eV (3% of their mean size) and at most 0.07 eV, and adsorption energies by a mean of 0.04 eV (1% of their mean size) and at most 0.11 eV. In one more the two cells' lowest sites were unlike structures, 1.1 eV apart."], "meanings": "An adsorption energy is from the clean slab and the free atom, and is negative where the atom binds. A barrier for hopping is the highest saddle on the lowest route that was found from the adatom's lowest site to a copy of it, less that site's energy. A structure counts as rearranged, and not as a site, if an atom of the slab has left its place, or if the adatom lies over 2 Å below where it would touch the slab from above (by covalent radii). In an exchange the adatom takes a surface atom's place, and that atom becomes the adatom. Its barrier also counts from the lowest site.", "energies_eV": {"barrier for hopping, in the easiest direction": {"r²SCAN+rVV10": 0.066, "PBEsol": 0.071, "RPBE": 0.055}, "barrier for exchange with a surface atom": {"r²SCAN+rVV10": 0.504, "PBEsol": 0.598, "RPBE": 0.23}, "adsorption energy": {"r²SCAN+rVV10": -2.93, "PBEsol": -3.133, "RPBE": -2.264}}, "agreement_between_methods": ["The barrier for hopping spans 0.016 eV among these 3 methods, or 25% of their mean size.", "The adsorption energy spans 0.869 eV among these 3 methods, or 31% of their mean size.", "Of the easiest hop and exchange, the easiest hop is lower in r²SCAN+rVV10, PBEsol and RPBE.", "They agree on the sign of each energy that more than one of them gives."], "rates_per_second": {"about": "At 25, 100, 250 and 400 °C, for crossing one copy of that saddle from the site that its barrier counts from, by transition-state theory with no tunnelling or recrossing. Every method takes r²SCAN+rVV10's prefactors, which treat the adatom alone, on a held slab, as a quantum harmonic oscillator. The prefactors haven't been checked against measurements, and an error of 0.1 eV in a barrier changes a rate 49-fold at 25 °C and 5.6-fold at 400 °C.", "hopping, in the easiest direction": {"prefactor": "2.7e12, 2.7e12, 2.7e12, 2.7e12 (from vibrations of 3.7, 3.7 and 5.4 THz at the site, and 4.9 and 5.5 THz across the saddle)", "note": "The barrier is under 3 kT from 25 °C in r²SCAN+rVV10, PBEsol and RPBE. The motion is then no longer by separate hops, and the rate is only a scale.", "r²SCAN+rVV10": "2.1e11, 3.5e11, 6.3e11, 8.7e11", "PBEsol": "1.7e11, 3.0e11, 5.6e11, 7.9e11", "RPBE": "3.2e11, 4.9e11, 8.0e11, 1.0e12", "fastest_over_slowest": "1.9, 1.6, 1.4, 1.3"}, "exchange with a surface atom": {"prefactor": "2.7e12, 2.7e12, 2.7e12, 2.7e12 (assumed to be that for hopping in the easiest direction, so these rates may be tenfold off or more)", "r²SCAN+rVV10": "8.2e3, 4.2e5, 3.8e7, 4.6e8", "PBEsol": "2.1e2, 2.3e4, 4.7e6, 9.0e7", "RPBE": "3.5e8, 2.1e9, 1.6e10, 5.1e10", "fastest_over_slowest": "1.7e6, 9.3e4, 3.5e3, 5.7e2"}}, "routes_in_r²SCAN+rVV10": {"barrier for hopping, in the easiest direction": "Routes of this height span the whole plane. On the corrected potential one of them has 2 moves, of 1.7 and 1.7 Å, and advances by (1.5, -2.5) Å.", "barrier for exchange with a surface atom": "On the corrected potential the Au atom that is pushed out ends 3.3 Å from where the adatom was."}, "sites_and_saddles_in_r²SCAN+rVV10": {"lowest site": {"place": "an hcp hollow (above an atom of the second layer)", "nearest_neighbours_A": "3 Au at 2.56", "height_over_the_clean_slab's_outermost_atom_A": 1.78, "most_displaced_atom_of_the_slab": "Au, by 0.19 Å", "adatom's_Bader_charge_e": 0.86, "adatom's_Hirshfeld_moment_muB": 4.78, "cell's_moment_muB": 4.72, "change_in_the_work_function_eV": -0.62, "atoms_around_the_adatom_A": "Mn 0.00 0.00 0.00; Au 0.00 -1.88 -1.74; Au 1.63 0.94 -1.74; Au -1.63 0.94 -1.74; Au 2.93 -1.69 -1.76; Au -2.93 -1.69 -1.76; Au 0.00 3.39 -1.76; Au 0.00 0.00 -4.04"}, "saddle of the hop": {"energy_over_the_lowest_site_eV": 0.066, "place": "a bridge", "nearest_neighbours_A": "2 Au at 2.51, 1 Au at 2.88, 1 Au at 2.92", "height_over_the_clean_slab's_outermost_atom_A": 1.79, "most_displaced_atom_of_the_slab": "Au, by 0.29 Å", "adatom's_Bader_charge_e": 0.88, "adatom's_Hirshfeld_moment_muB": 4.8, "cell's_moment_muB": 4.76, "change_in_the_work_function_eV": -0.63, "adatom's_rough_share_of_the_motion_along_the_path": 0.92, "atoms_around_the_adatom_A": "Mn 0.00 0.00 0.00; Au -0.89 -1.52 -1.79; Au 0.87 1.53 -1.79; Au 2.05 -1.18 -1.65; Au -2.08 1.20 -1.65; Au -0.73 0.42 -4.07"}, "saddle of the exchange": {"energy_over_the_lowest_site_eV": 0.504, "nearest_neighbours_A": "1 Au at 2.45, 2 Au at 2.54", "height_over_the_clean_slab's_outermost_atom_A": 1.44, "most_displaced_atom_of_the_slab": "Au, by 1.61 Å, with its neighbours 1 Mn at 2.45, 2 Au at 2.64, 1 Au at 2.91 Å", "adatom's_Bader_charge_e": 0.99, "adatom's_Hirshfeld_moment_muB": 4.61, "cell's_moment_muB": 4.78, "change_in_the_work_function_eV": -0.33, "adatom's_rough_share_of_the_motion_along_the_path": 0.31, "atoms_around_the_adatom_A": "Mn 0.00 0.00 0.00; Au 0.00 -2.44 -0.21; Au 1.60 1.34 -1.45; Au -1.60 1.34 -1.46; Au 2.46 -1.31 -1.27; Au -2.47 -1.31 -1.27; Au 0.00 0.25 -3.67; Au 0.00 3.74 -1.45"}, "end of the exchange": {"nearest_neighbours_A": "1 Au at 2.56, 1 Au at 2.74, 2 Au at 2.81, 2 Au at 2.83, 2 Au at 2.93", "height_over_the_clean_slab's_outermost_atom_A": -0.05, "most_displaced_atom_of_the_slab": "Au, by 2.44 Å, with its neighbours 1 Mn at 2.56, 2 Au at 2.69 Å", "place": "in the place of the atom that it pushed out", "adatom's_Bader_charge_e": 1.1, "adatom's_Hirshfeld_moment_muB": 4.38, "cell's_moment_muB": 4.66, "change_in_the_work_function_eV": -0.2, "atoms_around_the_adatom_A": "Mn 0.00 0.00 0.00; Au 0.00 -1.69 1.93; Au 0.00 1.54 -2.27; Au -1.47 2.40 0.06; Au 1.47 2.40 0.06; Au -1.44 -0.99 -2.22; Au 1.44 -0.99 -2.22; Au -2.93 -0.11 0.05; Au 2.93 -0.11 0.05; Au 1.62 -2.76 0.06; Au -1.62 -2.76 0.06; Au -2.94 1.56 -2.28; Au 2.94 1.56 -2.28; Au 0.00 -3.52 -2.25"}, "other site 1": {"energy_over_the_lowest_site_eV": 0.004, "place": "an fcc hollow (above no atom of the second layer)", "nearest_neighbours_A": "2 Au at 2.56, 1 Au at 2.57", "height_over_the_clean_slab's_outermost_atom_A": 1.81, "most_displaced_atom_of_the_slab": "Au, by 0.18 Å", "adatom's_Bader_charge_e": 0.86, "adatom's_Hirshfeld_moment_muB": 4.78, "cell's_moment_muB": 4.71, "change_in_the_work_function_eV": -0.64, "atoms_around_the_adatom_A": "Mn 0.00 0.00 0.00; Au 0.00 1.87 -1.76; Au -1.61 -0.93 -1.76; Au 1.62 -0.94 -1.76; Au 2.93 1.69 -1.79; Au -2.93 1.69 -1.79; Au 0.00 -3.39 -1.79"}}, "clean_surface": {"work_function_eV": {"r²SCAN+rVV10": 5.15, "PBEsol": 5.2, "RPBE": 4.91}, "top_layer's_d_band_centre_from_the_Fermi_level_eV": {"r²SCAN+rVV10": {"Au": -3.66}}}, "free_atom": {"moment_muB": {"r²SCAN+rVV10": 5.0, "PBEsol": 5.0, "RPBE": 5.0}}, "run_times": ["r²SCAN+rVV10 relaxation of a bulk metal in the DFT code (1 atoms): 8 s on 8 vCPUs (AMD EPYC).", "r²SCAN+rVV10 relaxation of a clean slab (64 atoms): 347 s on 16 vCPUs (AMD EPYC).", "search for sites and paths on the learned potential PET-OMat-S v1.0.0 (65 atoms): 201 s on 8 vCPUs (AMD EPYC).", "r²SCAN+rVV10 single points that steer the search in the DFT code, 7 runs (65 atoms): 16 to 29 s each on one H100.", "search for sites and paths on the learned potential PET-OMat-S v1.0.0, corrected to the DFT points so far, 3 runs (65 atoms): 86 to 132 s each on 8 vCPUs (AMD EPYC, Intel Xeon).", "r²SCAN+rVV10 points that settle a minimum, and its search for lower states, in the DFT code, 3 runs (65 atoms): 30 to 36 s each on one H100.", "r²SCAN+rVV10 points that settle a saddle, and its search for lower states, in the DFT code, 2 runs (65 atoms): 36 to 38 s each on one H100.", "r²SCAN+rVV10 single point of a clean slab, with the search for lower states, in the DFT code (64 atoms): 894 s on 16 vCPUs (AMD EPYC 9755).", "r²SCAN+rVV10 states of a free atom in the DFT code (1 atoms): 39 s on 8 vCPUs (AMD EPYC).", "r²SCAN+rVV10 single points for the adatom's vibrations in the DFT code, 2 runs (65 atoms): 36 to 43 s each on one H100.", "PBEsol relaxation of a bulk metal in the DFT code (1 atoms): 7 s on 8 vCPUs (AMD EPYC).", "PBEsol relaxation of a clean slab, 2 runs (64 atoms): 46 to 258 s each on 16 vCPUs (AMD EPYC, Intel Xeon).", "PBEsol single point of a clean slab, with the search for lower states, in the DFT code (64 atoms): 450 s on 16 vCPUs (Intel Xeon).", "PBEsol states of a free atom in the DFT code (1 atoms): 10 s on 8 vCPUs (AMD EPYC).", "PBEsol points that settle a minimum, and its search for lower states, in the DFT code, 2 runs (65 atoms): 26 to 29 s each on one H100.", "PBEsol points that settle a saddle, and its search for lower states, in the DFT code, 2 runs (65 atoms): 34 to 36 s each on one H100.", "RPBE relaxation of a bulk metal in the DFT code (1 atoms): 7 s on 8 vCPUs (AMD EPYC).", "RPBE relaxation of a clean slab, 2 runs (64 atoms): 29 to 276 s each on 16 vCPUs (AMD EPYC).", "RPBE single point of a clean slab, with the search for lower states, in the DFT code (64 atoms): 349 s on 16 vCPUs (AMD EPYC).", "RPBE states of a free atom in the DFT code (1 atoms): 13 s on 8 vCPUs (AMD EPYC).", "RPBE points that settle a minimum, and its search for lower states, in the DFT code, 2 runs (65 atoms): 27 to 29 s each on one H100.", "RPBE points that settle a saddle, and its search for lower states, in the DFT code, 2 runs (65 atoms): 40 to 44 s each on one H100."]}